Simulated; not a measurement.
{"formula": "Ca3Rh2Zn4", "space_group": "C2/m", "property": "orbital make-up of the electronic states", "method": {"name": "r²SCAN, with Löwdin's projections of the states", "program": "our DFT code", "known_error": "In our tests on 61 crystals, our DFT code and VASP agreed within 0.05 eV on a centre and 1 point on a share nine times in ten, but another choice of orbitals often changes a share by 10 to 60% of itself, and typically moves a centre by 0.1 eV, or by 0.3 for an early metal's d and 0.7 for a metal's p."}, "notes": ["Our DFT code projects the states on free atoms' orbitals, made orthogonal by Löwdin's method, and our own script averages over energy, so counts and shares are approximate.", "A shell's centre is the mean energy of the middle 80% of its filled states, over all its element's atoms, and its marks are the means around their 10% and 90% points. Its count includes its share of the bonds, so a formally empty shell has one too.", "In our tests against measurement (in arXiv:1505.05245 and arXiv:2007.11150), r²SCAN put the d states of Zn and Cd 1.6 to 3.2 eV too high.", "Energies are from the Fermi level, and states are counted down to −12 eV, or −17 for Zn 3d. A shell may have gaps between its marks, so its centre is a mean and needn't be a level. Weight in a distant band can pull a mark far out, and the centre too.", "Densities of states are of both spins, and are converged to about 5%, except beside narrow peaks and in dips. Those at the Fermi level are averaged over about 0.1 eV, so beside a steep edge they take in its tail.", "The empty d shell of Ca is projected on for the shares, and not for the counts.", "The d shell of Ca is wide enough to take in part of the neighbours' states, so its weight at the Fermi level can be too high."], "caution": "Some of these results are doubtful; see the notes after them.", "structure": {"cell": {"a": 10.19, "b": 4.511, "c": 8.372, "beta": 107.97}, "sites": [["Ca", "2a", 0, 0, 0], ["Ca", "4i", 0.365, 0, 0.3116], ["Rh", "4i", 0.3251, 0, 0.6521], ["Zn", "4i", 0.0971, 0, 0.4107], ["Zn", "4i", 0.2833, 0, 0.9262]], "relaxed_in": "r²SCAN", "starting_structure": "a calculated one from the Alexandria database"}, "values": {"filled_shells": {"Rh 4d": {"electrons_per_atom": 9.0, "centre_eV": -1.96, "lower_mark_eV": -3.4, "upper_mark_eV": -1.0}, "Zn 3d": {"electrons_per_atom": 10.0, "centre_eV": -7.26, "lower_mark_eV": -7.6, "upper_mark_eV": -7.0}}, "states_at_the_fermi_level_per_eV_per_atom": 0.35, "mean_states_per_eV_per_atom_in_ranges_from_the_fermi_level": {"−1.5 to 0 eV": 0.63, "−0.3 to 0 eV": 0.39, "0 to 0.3 eV": 0.38, "0 to 1.5 eV": 0.54}, "shares_at_the_fermi_level_percent": {"Ca 3d": 29, "Rh 4d": 21, "Zn 3d": 1, "the rest": 50}, "states_at_the_fermi_level_per_eV_per_atom_of_its_element": {"Ca 3d": 0.3, "Rh 4d": 0.32, "Zn 3d": 0.007}}, "ground_state": {"method": "r²SCAN", "program": "our DFT code", "energy_above_hull_meV_per_atom": 70, "magnetic_order": "none"}, "notes_on_the_results": {"notes": ["Within 1.5 eV of the Fermi level the density of states, per eV and atom and averaged over about 0.1 eV, is highest (1.35) at the lower end of that range. Within 1.5 eV of the Fermi level it is lowest (0.35) at the Fermi level.", "The rest of the states lies in shells that aren't named, such as most elements' outer s, or in no orbital, as between the atoms. At the Fermi level it is so large that the named shells are a poor description. Most metals' empty p shells aren't projected on, so their neighbours' counts and shares take in part of that weight."]}, "run_times": {"this_property": ["Our DFT code, r²SCAN single point with density of states, 2 runs (9 atoms, 405 k-points, 2,304-point k-mesh for the density of states): 40 to 69 s each on 16 vCPUs (AMD EPYC).", "Of these, the runs added for the analysis of the shells (methods run: r²SCAN) used 11 vCPU-minutes.", "Of these, the runs added for the analysis of the Fermi level (methods run: r²SCAN) used 18 vCPU-minutes.", "A calculation may also rest on runs that weren't added for it."]}}